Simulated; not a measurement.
{"formula": "K3LaGe2O7", "space_group": "P6_3/mmc", "property": "electric field gradients and quadrupole couplings", "method": {"name": "r²SCAN", "program": "dft", "known_error": "In our tests on 74 crystals, 83 quadrupole couplings of various elements lay typically 10% from the measured ones, and within 25% four times in five, though small ones can be far off."}, "notes": ["The gradients are for atoms at rest. Vzz is the tensor's principal value of largest size. A coupling is the size of eQVzz/h, for the isotope's tabulated quadrupole moment Q (Stone, IAEA, INDC(NDS)-0833, 2021). A site's number counts its element's sites in the structure's order.", "The remaining notes are on the crystal's structure and ground state.", "The gap in r²SCAN is typically 20 to 30% too narrow, by our tests."], "values": {"sites": {"K1": {"Vzz_1e21_V_per_m2": -2.78, "asymmetry": 0.0, "isotope": "39K", "quadrupole_coupling_size_MHz": 4.05, "highest_NQR_line_MHz": 2.03}, "K2": {"Vzz_1e21_V_per_m2": 2.64, "asymmetry": 0.0, "isotope": "39K", "quadrupole_coupling_size_MHz": 3.84, "highest_NQR_line_MHz": 1.92}, "La": {"Vzz_1e21_V_per_m2": -6.73, "asymmetry": 0.0, "Vzz_axis": "along c", "isotope": "139La", "quadrupole_coupling_size_MHz": 33.5, "highest_NQR_line_MHz": 7.19}, "Ge": {"Vzz_1e21_V_per_m2": 6.92, "asymmetry": 0.0, "isotope": "73Ge", "quadrupole_coupling_size_MHz": 32.8, "highest_NQR_line_MHz": 5.46}, "O1": {"Vzz_1e21_V_per_m2": 13.1, "asymmetry": 0.0, "isotope": "17O", "quadrupole_coupling_size_MHz": 8.13, "highest_NQR_line_MHz": 2.44}, "O2": {"Vzz_1e21_V_per_m2": 7.69, "asymmetry": 0.01, "isotope": "17O", "quadrupole_coupling_size_MHz": 4.76, "highest_NQR_line_MHz": 1.43}}}, "structure": {"cell": {"a": 6.095, "c": 15.143}, "sites": [["K", "2b", 0, 0, 0.25], ["K", "4f", "1/3", "2/3", 0.5819], ["La", "2a", 0, 0, 0], ["Ge", "4f", "1/3", "2/3", 0.1337], ["O", "2c", "1/3", "2/3", 0.25], ["O", "12k", 0.1769, 0.3538, 0.0972]], "relaxed_in": "r²SCAN", "starting_structure": "a guess, made by putting other elements into another crystal's structure, and relaxing or resizing it with learned potentials"}, "ground_state": {"method": "r²SCAN", "program": "dft", "energy_above_hull_meV_per_atom": 8, "magnetic_order": "none"}, "run_times": {"this_property": ["r²SCAN single point with electric field gradients (26 atoms, 108 k-points): 36 s on 4 vCPUs (Intel Xeon)."]}}